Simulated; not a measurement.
{"series": "Co in place of W at the interfaces of WSi2 (C11b)", "what_changes": "the other material or the faces that meet", "about": "These values are gathered from the members' own records, and the series may have further members that aren't given here. A pair of members is compared in the methods that have both. The methods disagree on it if two put it in opposite orders, each by more than any stated margin, and it's otherwise too close to tell if one is within that margin. Signs are counted likewise. A percentage is null where the mean size is within the margin. Agreement between methods doesn't show that they're right.", "quantities": [{"quantity": "segregation energy, in eV: the guest's lowest form at the interface less its lowest in the bulk, so negative where it's bound", "methods_and_checks": ["r²SCAN relaxations, from a learned potential's search, with the other methods as single points on those structures, scaled to their own lattices. They're at 0 K, with one guest in a small periodic cell. A guest is kept to its named sort of site, in the bulk too, though it may prefer another. In our tests on 6 cases at interfaces, twice the area moved the lowest segregation energy by 0.04 eV on average (8% of the mean size, and at most 0.11 eV), and the change in the work of separation by 0.07 eV on average (8% of the mean size, and at most 0.18 eV). Harder searches on other potentials found a form over 0.05 eV lower, in the bulk or at the interface, in none of 20 random cases, and on the faces in 4 of 20. None of those tests had a compound wire or SiO2. The perfect crystal's energy, from which a segregation energy counts, is corrected to a cell of 432 sites, by a method's own change there, or else by that of r²SCAN (or RPBE, for RPBE+D4). In MoSi2 and WSi2 a defect's energy can converge slowly with the cell's size. So a weak binding's sign may differ at a lower coverage. Too few measurements could be compared to pass or fail our segregation energies at interfaces. Against the only one, a loosely measured enthalpy at Al's interface with Al₂O₃, r²SCAN bound the guest too weakly, by 57% of the measured size."], "members": [{"member": "coincidence interface of tetragonal WSi2(110) with Si-terminated 3C-SiC(111)", "r²SCAN": -1.9, "PBEsol": -1.9, "RPBE": -1.68}, {"member": "coincidence interface of tetragonal WSi2(110) with Ti-terminated TiN(111)", "r²SCAN": -2.04, "PBEsol": -2.09, "RPBE": -1.94}], "agreement": {"margin": 0.05, "PBEsol against r²SCAN": {"on_each_member's_sign": {"agree": 2, "disagree": 0}, "on_each_pair's_order": {"agree": 1, "disagree": 0}, "mean_difference": -0.025, "mean_absolute_difference_as_percent_of_the_mean_size": 1.3, "mean_absolute_difference_in_changes_between_members_as_percent_of_their_mean_size": 35.7}, "RPBE against r²SCAN": {"on_each_member's_sign": {"agree": 2, "disagree": 0}, "on_each_pair's_order": {"agree": 1, "disagree": 0}, "mean_difference": 0.16, "mean_absolute_difference_as_percent_of_the_mean_size": 8.1, "mean_absolute_difference_in_changes_between_members_as_percent_of_their_mean_size": 85.7}}}, {"quantity": "change in the ideal work of separation, in eV for each guest, when the interface is parted into two free faces, with the guest on the face of the wire", "methods_and_checks": ["r²SCAN relaxations, from a learned potential's search, with the other methods as single points on those structures, scaled to their own lattices. They're at 0 K, with one guest in a small periodic cell. A guest is kept to its named sort of site, in the bulk too, though it may prefer another. In our tests on 6 cases at interfaces, twice the area moved the lowest segregation energy by 0.04 eV on average (8% of the mean size, and at most 0.11 eV), and the change in the work of separation by 0.07 eV on average (8% of the mean size, and at most 0.18 eV). Harder searches on other potentials found a form over 0.05 eV lower, in the bulk or at the interface, in none of 20 random cases, and on the faces in 4 of 20. None of those tests had a compound wire or SiO2. This sort missed its lab check, of the sign of a guest's effect on adhesion. With the guest in the lowest form that counted on either face, r²SCAN (in some cases r²SCAN+rVV10) had the right sign in 12 of 13 cases where it lowers a measured adhesion, and in 6 of 11 where it raises one (3 of 11 before we found values on oxides' faces unsound, and stopped counting them). With the guest kept on the wire's face those were 9 of 13 and 9 of 11. Most of the measurements are loose, and a bare face can be far more reactive than a real one."], "members": [{"member": "coincidence interface of tetragonal WSi2(110) with Si-terminated 3C-SiC(111)", "r²SCAN": -0.75, "PBEsol": -0.81, "RPBE": -0.8}, {"member": "coincidence interface of tetragonal WSi2(110) with Ti-terminated TiN(111)", "r²SCAN": -0.63, "PBEsol": -0.64, "RPBE": -0.56}], "agreement": {"margin": 0.05, "PBEsol against r²SCAN": {"on_each_member's_sign": {"agree": 2, "disagree": 0}, "on_each_pair's_order": {"agree": 1, "disagree": 0}, "mean_difference": -0.035, "mean_absolute_difference_as_percent_of_the_mean_size": 5.1, "mean_absolute_difference_in_changes_between_members_as_percent_of_their_mean_size": 41.7}, "RPBE against r²SCAN": {"on_each_member's_sign": {"agree": 2, "disagree": 0}, "on_each_pair's_order": {"agree": 1, "disagree": 0}, "mean_difference": 0.01, "mean_absolute_difference_as_percent_of_the_mean_size": 8.7, "mean_absolute_difference_in_changes_between_members_as_percent_of_their_mean_size": 100.0}}}, {"quantity": "change in the ideal work of separation, in eV for each guest, when the interface is parted into two free faces, with the guest on the face of the other material", "methods_and_checks": ["r²SCAN relaxations, from a learned potential's search, with the other methods as single points on those structures, scaled to their own lattices. They're at 0 K, with one guest in a small periodic cell. A guest is kept to its named sort of site, in the bulk too, though it may prefer another. In our tests on 6 cases at interfaces, twice the area moved the lowest segregation energy by 0.04 eV on average (8% of the mean size, and at most 0.11 eV), and the change in the work of separation by 0.07 eV on average (8% of the mean size, and at most 0.18 eV). Harder searches on other potentials found a form over 0.05 eV lower, in the bulk or at the interface, in none of 20 random cases, and on the faces in 4 of 20. None of those tests had a compound wire or SiO2. This sort missed its lab check, of the sign of a guest's effect on adhesion. With the guest in the lowest form that counted on either face, r²SCAN (in some cases r²SCAN+rVV10) had the right sign in 12 of 13 cases where it lowers a measured adhesion, and in 6 of 11 where it raises one (3 of 11 before we found values on oxides' faces unsound, and stopped counting them). With the guest kept on the wire's face those were 9 of 13 and 9 of 11. Most of the measurements are loose, and a bare face can be far more reactive than a real one."], "members": [{"member": "coincidence interface of tetragonal WSi2(110) with Si-terminated 3C-SiC(111)", "r²SCAN": 1.81, "PBEsol": 1.86, "RPBE": 1.5}, {"member": "coincidence interface of tetragonal WSi2(110) with Ti-terminated TiN(111)", "r²SCAN": 2.21, "PBEsol": 2.57, "RPBE": 2.11}], "agreement": {"margin": 0.05, "PBEsol against r²SCAN": {"on_each_member's_sign": {"agree": 2, "disagree": 0}, "on_each_pair's_order": {"agree": 1, "disagree": 0}, "mean_difference": 0.205, "mean_absolute_difference_as_percent_of_the_mean_size": 10.2, "mean_absolute_difference_in_changes_between_members_as_percent_of_their_mean_size": 77.5}, "RPBE against r²SCAN": {"on_each_member's_sign": {"agree": 2, "disagree": 0}, "on_each_pair's_order": {"agree": 1, "disagree": 0}, "mean_difference": -0.205, "mean_absolute_difference_as_percent_of_the_mean_size": 10.2, "mean_absolute_difference_in_changes_between_members_as_percent_of_their_mean_size": 52.5}}}]}